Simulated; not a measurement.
{"formula": "Ba4Pt3O9", "space_group": "P1", "property": "refractive index and optical absorption", "method": {"name": "r²SCAN by independent particles, moved to HSE06's gap, without excitons, local fields, phonons or spin–orbit coupling", "program": "dft", "known_error": "In our tests on 54 crystals with direct gaps over 1.2 eV, it missed the refractive index measured below the gap by 3% on average, while Abbe numbers were about a quarter too high, and absorption near the edge was often only half the measured."}, "notes": ["If p, d or f levels of Pt form a band edge, spin–orbit coupling mixes them, which can brighten a weak or forbidden transition, though not one that parity forbids.", "If this gap lies between the filled and the empty d levels of Pt, excitations within that shell can absorb light far below it.", "The onsets share the error of HSE06's gap. We have no test on such crystals, and in our tests on nine compounds of Pd, Pt or Ir without moments, none an oxide, fluoride or chloride, HSE06 missed the measured gap by 0.3 eV on average, either way.", "Coordinates of k are in the reciprocal axes of the conventional cell.", "The remaining notes are on the crystal's structure and ground state.", "In our tests on compounds of Rh, Ir, Pd, Pt or Au with oxygen or a halogen, the gap in r²SCAN was typically 30 to 50% narrower than HSE06's, which may itself be too wide."], "caution": "Some of these results are doubtful; see the notes after them.", "values": {"refractive_index_at_long_wavelengths": 2.19, "electronic_permittivity": 4.82, "refractive_index_at_589_nm": 2.27, "refractive_index_at_589_nm_by_polarisation": {"at 11° from b": 2.19, "at 40° from c": 2.21, "along a": 2.4}, "birefringence_at_long_wavelengths": 0.181, "birefringence_at_589_nm": 0.211, "abbe_number": 22, "onset_of_direct_absorption_at_1_per_μm_eV": 3.57, "onset_above_band_gap_eV": 0.19, "onset_of_direct_absorption_at_10_per_μm_eV": 4.07, "direct_absorption_at_589_nm_per_μm": 0, "efficiency_of_an_ideal_solar_cell_0.5_μm_thick_by_direct_absorption_percent": 1.0}, "structure": {"cell": {"a": 8.625, "b": 10.062, "c": 10.114, "alpha": 119.44, "beta": 90.03, "gamma": 90.05}, "sites": [["Ba", "1a", 0, 0, 0], ["Ba", "1a", 0.0003, 0.3587, 0.705], ["Ba", "1a", 0.006, 0.7058, 0.3456], ["Ba", "1a", 0.2496, 0.6862, 0.6761], ["Ba", "1a", 0.2521, 0.0129, 0.3415], ["Ba", "1a", 0.2564, 0.3415, 0.0135], ["Ba", "1a", 0.5007, 0.0079, 0.0282], ["Ba", "1a", 0.5036, 0.6773, 0.3383], ["Ba", "1a", 0.5048, 0.3824, 0.6806], ["Ba", "1a", 0.7521, 0.0374, 0.3664], ["Ba", "1a", 0.7526, 0.6886, 0.6647], ["Ba", "1a", 0.7549, 0.3225, 0.0172], ["Pt", "1a", 0.0909, 0.6788, 0.003], ["Pt", "1a", 0.172, 0.0162, 0.6704], ["Pt", "1a", 0.3327, 0.3379, 0.3362], ["Pt", "1a", 0.4133, 0.6797, 0.0039], ["Pt", "1a", 0.5103, 0.0922, 0.7504], ["Pt", "1a", 0.6562, 0.34, 0.3395], ["Pt", "1a", 0.7518, 0.6815, 0.084], ["Pt", "1a", 0.8486, 0.0175, 0.6725], ["Pt", "1a", 0.9945, 0.4174, 0.4133], ["O", "1a", 0.0092, 0.8675, 0.6677], ["O", "1a", 0.0095, 0.0331, 0.53], ["O", "1a", 0.0118, 0.1699, 0.8375], ["O", "1a", 0.1759, 0.4795, 0.326], ["O", "1a", 0.1798, 0.3459, 0.4903], ["O", "1a", 0.2197, 0.1638, 0.1708], ["O", "1a", 0.2509, 0.8271, 0.0068], ["O", "1a", 0.2527, 0.5301, 0.8586], ["O", "1a", 0.2538, 0.6741, 0.1567], ["O", "1a", 0.2846, 0.8511, 0.4972], ["O", "1a", 0.3269, 0.0077, 0.8136], ["O", "1a", 0.327, 0.1707, 0.6794], ["O", "1a", 0.4942, 0.1979, 0.3554], ["O", "1a", 0.4948, 0.5036, 0.4872], ["O", "1a", 0.4963, 0.3361, 0.188], ["O", "1a", 0.5272, 0.69, 0.8354], ["O", "1a", 0.5644, 0.828, 0.1615], ["O", "1a", 0.5699, 0.5312, 0.0076], ["O", "1a", 0.6947, 0.0091, 0.8182], ["O", "1a", 0.6963, 0.178, 0.6872], ["O", "1a", 0.7307, 0.8528, 0.4996], ["O", "1a", 0.774, 0.1623, 0.1764], ["O", "1a", 0.8071, 0.3567, 0.5009], ["O", "1a", 0.8112, 0.4866, 0.3331], ["O", "1a", 0.9348, 0.5326, 0.0115], ["O", "1a", 0.9387, 0.8311, 0.155], ["O", "1a", 0.9765, 0.6792, 0.831]], "relaxed_in": "r²SCAN", "starting_structure": "a calculated one from the Materials Project"}, "ground_state": {"method": "r²SCAN", "program": "dft", "energy_above_hull_meV_per_atom": 0, "magnetic_order": "none"}, "notes_on_the_results": {"notes": ["Every transition is moved up by 1.29 eV, which makes the least direct gap 3.49 eV, as in HSE06. The band gap in HSE06 is 3.38 eV, and without phonons nothing is absorbed between the two.", "The transition across r²SCAN's least direct gap, at a point near k = (−0.36, 0.07, 0.37), is forbidden or nearly so: its Kane energy 2|p|²/m is under 0.01 eV. The first transition at that point whose mean Kane energy is 1 eV or more lies 2.42 eV higher.", "The polarisations' onsets lie close together: their spread, from where one reaches 1 per μm to where all do, is 0.07 eV.", "Up to 10 eV, the mean ε₂, smoothed by 0.1 eV, has peaks of 2.3 at 4.9 eV and 7.9 at 6.6 eV.", "Spin–orbit coupling, which is left out, narrows the least direct gap by 0.15 eV, and may move the onsets by as much."]}, "run_times": {"this_property": ["HSE06 single point with band energies (48 atoms, 8 k-points, bands at 5 k-points): 2.4 min on 32 vCPUs (AMD EPYC).", "r²SCAN single point with independent-particle optics (48 atoms, 36 k-points, 483 bands, k·p interpolation between the k-points): 3.0 min on 16 vCPUs (AMD EPYC).", "r²SCAN single point with independent-particle optics (48 atoms, 36 k-points, 1 k-point for the optics, 176 empty bands): 2.5 min on 16 vCPUs (AMD EPYC).", "Together these used 2.7 vCPU-hours."]}}